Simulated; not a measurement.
{"subject": "A step of wet etching: the Mo–O bond of MoO₂(OH)–OMoO₂OH, attacked in water by HF with H₃O⁺, with 3 further water molecules", "context": "The cluster is a free molecule that stands for one site of MoO₃, as on the metal in an oxidising bath, with no lattice to hold it. A metal starts with at most four neighbours here, fewer than it has in many solids, and so may react far more easily than its film. Its levels include its uptake of water, which is taken to be fast, so they aren't like for like with a nonmetal's. It can take up only the case's own few waters, which it shares with any second metal, so it may still have too few. The etchant is met in acidified HF. Clusters and etchants are crossed systematically, so this needn't be a workable etch, and one step's rate isn't a film's etch rate.", "cluster_smiles": "[O]=[Mo](=[O])([OH])[O:2][Mo:1](=[O])(=[O])[OH]", "etchant_smiles": "[FH:3].[OH3+]", "numbered_atoms": "1 is the centre, 2 leaves it, and 3 or an atom like it attacks. Protons on N, O, S and halogens are free to move, so the names are of the starting forms.", "total_charge": 1, "method": {"search": "A learned potential (OrbMol-v2), with a correction for the solvent that we fitted to DFT, searched at random for the complexes, intermediates and saddles, with protons passing directly or by way of the other molecules. It kept only paths on which the named etchant breaks the named bond, though a water may bind the centre too, and which leave the cluster's other bonds whole. So an attack by another of the molecules, on another bond or on a capping group may be faster. It also left out structures with a further bridge to a metal, which can be much lower. Most of that search ran on a quicker network that we taught to copy the potential, which then refined the lowest. A second search tried more of the waters on each metal, and other ways of sharing them and their protons, at the minima and saddles of the likelier paths, and a third did so again at those that then seemed to decide the barrier. DFT converged those that seemed clearly lower, and ωB97M-V chose among them. B3LYP-D4 binds each of a metal's ligands about 10 kJ/mol more weakly than ωB97M-V. That, and its liking for H₃O⁺, were then allowed for in choosing those forms, the paths and the side wells. All structures are closed shells, so no path by way of radicals, or of the solid's own electrons and holes, was searched.", "structures_and_vibrations": "B3LYP-D4 in PySCF, in a C-PCM continuum of water with SMD's radii (but at least 2 Å for metals), then converged the lowest candidates, followed each saddle downhill to both its ends by relaxations in short steps, and gave the vibrations, by differences of its forces. Its basis is def2-SVP on H to F, and def2-TZVP on heavier atoms without the main groups' f functions, with diffuse functions on N, chalcogens and halogens. Every structure, vibration and energy here is from DFT or beyond. ", "energies": "Final energies are single points by PySCF, in the def2-TZVPD basis with density fitting, in SMD's continuum of water at 25 °C, with SMD18's radii for Br and I and at least 2 Å for each metal. Elements past Kr have def2's scalar-relativistic core potentials, and there is no other relativity, no spin–orbit coupling and no counterpoise correction. The second continuum is C-PCM, with 1.2 times the van der Waals radii (1.32 Å for H, and at least 2.4 Å for metals) and no surface tensions. The values in a vacuum are on the same structures. There most ions with two or more negative charges don't bind their last electrons, which only the basis holds in. CCSD(T) is a composite estimate of its basis limit in a vacuum, with ωB97M-V's solvation energy added: Hartree–Fock in quadruple zeta, MP2's correlation extrapolated from triple and quadruple zeta (both by PySCF), and Psi4's DLPNO-CCSD(T) less its local MP2 in triple zeta, with its normal cut-offs, but for a tight one on pairs and looser ones on triples. The bases are jun-cc-pV(n+d)Z for H, B to F and Al to Cl, cc-pwCVnZ for the d block, and aug-cc-pwCVnZ less its highest diffuse shell for the heavier p block, with core potentials from Cu on. The d block's outer cores and the heavier p block's d shells are correlated, and other cores are frozen. On 14 small reactions of ours, the local approximation was 0.014 eV (0.6% of their mean size) from canonical CCSD(T) on average, and at most 0.04 eV (3%), and bound every complex a little too weakly.", "charges_and_bond_orders": "Charges, Wiberg's bond orders (both in intrinsic atomic orbitals) and frontier levels are ωB97M-V's in SMD. Atoms are numbered by their lines in that point's own structure, and angles are in degrees.", "free_energies": "A free energy adds to each method's energy the zero-point and thermal terms of a rigid rotor and harmonic oscillator, with Grimme's free-rotor entropy for soft modes, at 1 mol/L. Each state is the lowest arrangement that was found for it, with no symmetry number or entropy of conformers, so values are for one bond. Changes of conformer and of hydrogen bonds, the moves of protons away from an intermediate's centre or within the reactants' and products' complexes, and a metal's uptake of water are all taken to be fast.", "barriers_and_rates": "The barrier is the largest rise in free energy along the path, from the separate reactants, their complex, or any intermediate that is reached before that rise's top. B3LYP-D4, with estimated thermal terms, judges which minima off the path are so reached. But where such a minimum seemed deep enough to raise the barrier, and its way in lay within about 30 kJ/mol of that top, ωB97M-V at 25 °C settles it for all methods. Every method's barrier is along the path that is lowest by ωB97M-V, which needn't be its own lowest. Rates are Eyring's, with no tunnelling or recrossing. The continuum is that of pure water at 25 °C at every temperature, which is a rough stand-in for a hot or concentrated bath, and its own entropy is counted in the energy. Bringing molecules together costs a gas's entropy here, so a barrier from the separate reactants probably grows too fast with temperature, by roughly 15 kJ/mol in 100 K, and these rates give no reliable activation energy."}, "known_errors": "These calculations missed their check against measurements, in every method. On 31 measured rates of molecules in water, ωB97M-V's barriers are 13 kJ/mol (17%) off on average, which is over a hundredfold in rate. It orders 49 of 53 clearly different pairs of molecules' rates rightly, but its differences are about as far off as the measured ones are large. Against 19 etch rates of Si, Ge and their compounds, each taken as one site's barrier, it's 27 kJ/mol (30%) off, and orders only 16 of 21 clear pairs rightly, so it doesn't predict selectivities. Its 22 activation energies are 30 kJ/mol (51%) too low on average. No molecule tested an oxidation, fluoride's attack on Si, or any bond of Si or Ge but Si–O, and nothing tested HfO₂, ZrO₂, a low-k film or any III–V compound but AlN. For metals, ωB97M-V's barriers are 15 kJ/mol (29%) too low on average for eight exchanges on dissolved Al and Ga. Against nine etch rates of metals' oxides they are 44 (54%) too low, and order only 8 of 14 clear pairs rightly. In our own tests, three new searches in place of the one, with an earlier and less thorough way of following them up, moved 102 barriers by 4 kJ/mol (6%) on average, 13 of them by over 10, and by at most 26. Converging and vibrating the structures again in a triple-zeta basis on every atom moved 21 smaller cases' barriers by 1.2 kJ/mol (1.4%) on average, and by at most 4. The forces leave out the grid's response. Adding it, on a finer grid, moved 34 structures' free energies by 0.3 kJ/mol on average (0.4% of a typical barrier), and by at most 3.", "separate_reactants": {"about": "The zero of every level is the cluster alone at 1 mol/L, and the etchant together with its waters at 1 mol/L, each in the continuum. That leaves out the coming together of HF and H₃O⁺ from a dilute bath, whose free energy is +21 kJ/mol by ωB97M-V at 1 mol/L, from three waters round each. Its metal has taken up no more water there, so the other levels include any that it then binds.", "cluster": {"centre": "Mo6", "centre's_charge": 1.97, "centre's_neighbours": [{"atoms": "Mo6–O5", "group": "O(Mo), which leaves", "length_ang": 1.88, "bond_order": 0.76, "charge": -0.8, "hydrogen_bonds_accepted": 0}, {"atoms": "Mo6–O7", "group": "O", "length_ang": 1.697, "bond_order": 1.72, "charge": -0.62, "hydrogen_bonds_accepted": 0, "angle_from_the_leaving_atom": 110}, {"atoms": "Mo6–O8", "group": "O", "length_ang": 1.695, "bond_order": 1.73, "charge": -0.61, "hydrogen_bonds_accepted": 0, "angle_from_the_leaving_atom": 108}, {"atoms": "Mo6–O9", "group": "OH", "length_ang": 1.867, "bond_order": 0.87, "charge": -0.77, "hydrogen_bonds_accepted": 0, "angle_from_the_leaving_atom": 111}], "highest_filled_eV": -11.493, "lowest_empty_eV": -0.696, "imaginary_modes_counted_as_real_per_cm": ["28i"]}, "etchant_with_its_waters": {"molecules": "HF + H₃O⁺ + 3 H₂O", "highest_filled_eV": -12.274, "imaginary_modes_counted_as_real_per_cm": ["30i"]}}, "mechanism": "binding first: the metal takes a new group, beside its waters or in place of one, and the bond breaks afterwards", "lowest_path_found": [{"point": "the reactants' complex", "molecules": "Mo₂H₁₁O₁₁⁺ + HF", "free_energy_at_25_C_kJ_per_mol": {"ωB97M-V": 15.3, "PBE0-D3(BJ)": 43.4, "r²SCAN-D4": 27.2, "LC-ωPBE-D3(BJ)": 21.1, "ωB97M-V in C-PCM": -3.5}, "energy_without_thermal_terms_by_ωB97M-V_kJ_per_mol": -68.5, "centre": "Mo6", "centre's_charge": 1.88, "centre's_neighbours": [{"atoms": "Mo6–O5", "group": "O(Mo), which leaves", "length_ang": 1.832, "bond_order": 0.94, "charge": -0.75, "hydrogen_bonds_accepted": 0}, {"atoms": "Mo6–O7", "group": "O", "length_ang": 1.702, "bond_order": 1.75, "charge": -0.58, "hydrogen_bonds_accepted": 0, "angle_from_the_leaving_atom": 104}, {"atoms": "Mo6–O8", "group": "OH₂", "length_ang": 2.359, "bond_order": 0.18, "charge": -0.7, "hydrogen_bonds_accepted": 1, "angle_from_the_leaving_atom": 85}, {"atoms": "Mo6–O9", "group": "O", "length_ang": 1.696, "bond_order": 1.78, "charge": -0.57, "hydrogen_bonds_accepted": 0, "angle_from_the_leaving_atom": 104}, {"atoms": "Mo6–O12", "group": "OH₂", "length_ang": 2.258, "bond_order": 0.23, "charge": -0.74, "hydrogen_bonds_accepted": 0, "angle_from_the_leaving_atom": 85}, {"atoms": "Mo6–O13", "group": "OH₂", "length_ang": 2.2, "bond_order": 0.29, "charge": -0.69, "hydrogen_bonds_accepted": 0, "angle_from_the_leaving_atom": 159}], "imaginary_modes_counted_as_real_per_cm": ["25i"]}, {"point": "saddle 1", "what": "Between the two ends of its descents, Mo6–F10 forms.", "unstable_mode_per_cm": "50i", "that_mode_mostly_changes": ["Mo6–F10"], "free_energy_at_25_C_kJ_per_mol": {"ωB97M-V": 15.8, "PBE0-D3(BJ)": 33.3, "r²SCAN-D4": 21.5, "LC-ωPBE-D3(BJ)": 20.5, "ωB97M-V in C-PCM": 14.6}, "energy_without_thermal_terms_by_ωB97M-V_kJ_per_mol": -65.2, "centre": "Mo6", "centre's_charge": 1.94, "centre's_neighbours": [{"atoms": "Mo6–O5", "group": "O(Mo), which leaves", "length_ang": 1.868, "bond_order": 0.78, "charge": -0.77, "hydrogen_bonds_accepted": 0}, {"atoms": "Mo6–O7", "group": "OH", "length_ang": 1.871, "bond_order": 0.86, "charge": -0.77, "hydrogen_bonds_accepted": 0, "angle_from_the_leaving_atom": 114}, {"atoms": "Mo6–O8", "group": "O", "length_ang": 1.698, "bond_order": 1.73, "charge": -0.61, "hydrogen_bonds_accepted": 0, "angle_from_the_leaving_atom": 108}, {"atoms": "Mo6–O9", "group": "O", "length_ang": 1.699, "bond_order": 1.71, "charge": -0.63, "hydrogen_bonds_accepted": 0, "angle_from_the_leaving_atom": 108}, {"atoms": "Mo6–F10", "group": "FH", "length_ang": 3.088, "bond_order": 0, "charge": -0.56, "hydrogen_bonds_accepted": 1, "angle_from_the_leaving_atom": 75}]}, {"point": "intermediate 1", "what": "an intermediate with the bond whole, and a new group other than water on the metal", "molecules": "Mo₂H₁₀O₁₀F⁺ + H₂O", "free_energy_at_25_C_kJ_per_mol": {"ωB97M-V": -22.9, "PBE0-D3(BJ)": 7.1, "r²SCAN-D4": -13.9, "LC-ωPBE-D3(BJ)": -16.1, "ωB97M-V in C-PCM": -44.4}, "energy_without_thermal_terms_by_ωB97M-V_kJ_per_mol": -115.3, "centre": "Mo6", "centre's_charge": 1.92, "centre's_neighbours": [{"atoms": "Mo6–O5", "group": "O(Mo), which leaves", "length_ang": 1.913, "bond_order": 0.69, "charge": -0.76, "hydrogen_bonds_accepted": 0}, {"atoms": "Mo6–O7", "group": "O", "length_ang": 1.7, "bond_order": 1.75, "charge": -0.59, "hydrogen_bonds_accepted": 0, "angle_from_the_leaving_atom": 100}, {"atoms": "Mo6–O8", "group": "O", "length_ang": 1.695, "bond_order": 1.78, "charge": -0.57, "hydrogen_bonds_accepted": 0, "angle_from_the_leaving_atom": 100}, {"atoms": "Mo6–F10", "group": "F", "length_ang": 1.921, "bond_order": 0.57, "charge": -0.56, "hydrogen_bonds_accepted": 0, "angle_from_the_leaving_atom": 150}, {"atoms": "Mo6–O11", "group": "OH₂", "length_ang": 2.282, "bond_order": 0.23, "charge": -0.74, "hydrogen_bonds_accepted": 0, "angle_from_the_leaving_atom": 78}, {"atoms": "Mo6–O14", "group": "OH₂", "length_ang": 2.453, "bond_order": 0.14, "charge": -0.71, "hydrogen_bonds_accepted": 1, "angle_from_the_leaving_atom": 81}]}, {"point": "saddle 2", "what": "Between the two ends of its descents, H24 moves from O14 to O5.", "unstable_mode_per_cm": "407i", "that_mode_mostly_changes": ["O14–H24", "O5–H24"], "free_energy_at_25_C_kJ_per_mol": {"ωB97M-V": 6.5, "PBE0-D3(BJ)": 22.1, "r²SCAN-D4": 10.8, "LC-ωPBE-D3(BJ)": 8.4, "ωB97M-V in C-PCM": 6.4}, "energy_without_thermal_terms_by_ωB97M-V_kJ_per_mol": -69.9, "centre": "Mo6", "centre's_charge": 1.93, "centre's_neighbours": [{"atoms": "Mo6–O5", "group": "OH(Mo), which leaves", "length_ang": 2.305, "bond_order": 0.21, "charge": -0.8, "hydrogen_bonds_accepted": 0}, {"atoms": "Mo6–O7", "group": "O", "length_ang": 1.687, "bond_order": 1.85, "charge": -0.52, "hydrogen_bonds_accepted": 0, "angle_from_the_leaving_atom": 87}, {"atoms": "Mo6–O8", "group": "O", "length_ang": 1.69, "bond_order": 1.83, "charge": -0.53, "hydrogen_bonds_accepted": 0, "angle_from_the_leaving_atom": 168}, {"atoms": "Mo6–O9", "group": "OH₂", "length_ang": 2.301, "bond_order": 0.21, "charge": -0.75, "hydrogen_bonds_accepted": 0, "angle_from_the_leaving_atom": 81}, {"atoms": "Mo6–F10", "group": "F", "length_ang": 1.891, "bond_order": 0.63, "charge": -0.52, "hydrogen_bonds_accepted": 0, "angle_from_the_leaving_atom": 81}, {"atoms": "Mo6–O11", "group": "OH₂", "length_ang": 2.083, "bond_order": 0.42, "charge": -0.7, "hydrogen_bonds_accepted": 0, "angle_from_the_leaving_atom": 79}], "other_changing_bonds": [{"atoms": "O5–H24", "length_ang": 1.149, "bond_order": 0.48}, {"atoms": "O14–H24", "length_ang": 1.278, "bond_order": 0.35}]}, {"point": "intermediate 2", "what": "an intermediate with the bond whole, and a new group other than water on the metal", "molecules": "Mo₂H₁₀O₁₀F⁺ + H₂O", "free_energy_at_25_C_kJ_per_mol": {"ωB97M-V": -0.6, "PBE0-D3(BJ)": 36.6, "r²SCAN-D4": 16.2, "LC-ωPBE-D3(BJ)": 6.1, "ωB97M-V in C-PCM": -16.0}, "energy_without_thermal_terms_by_ωB97M-V_kJ_per_mol": -96.6, "centre": "Mo6", "centre's_charge": 1.95, "centre's_neighbours": [{"atoms": "Mo6–O5", "group": "OH(Mo), which leaves", "length_ang": 2.035, "bond_order": 0.49, "charge": -0.8, "hydrogen_bonds_accepted": 0}, {"atoms": "Mo6–O7", "group": "O", "length_ang": 1.689, "bond_order": 1.84, "charge": -0.53, "hydrogen_bonds_accepted": 0, "angle_from_the_leaving_atom": 98}, {"atoms": "Mo6–O8", "group": "O", "length_ang": 1.7, "bond_order": 1.75, "charge": -0.55, "hydrogen_bonds_accepted": 1, "angle_from_the_leaving_atom": 92}, {"atoms": "Mo6–F10", "group": "F", "length_ang": 1.898, "bond_order": 0.62, "charge": -0.53, "hydrogen_bonds_accepted": 0, "angle_from_the_leaving_atom": 155}, {"atoms": "Mo6–O11", "group": "OH₂", "length_ang": 2.282, "bond_order": 0.22, "charge": -0.74, "hydrogen_bonds_accepted": 0, "angle_from_the_leaving_atom": 81}, {"atoms": "Mo6–O12", "group": "OH₂", "length_ang": 2.28, "bond_order": 0.23, "charge": -0.75, "hydrogen_bonds_accepted": 0, "angle_from_the_leaving_atom": 79}]}, {"point": "held point 1", "what": "No clearly lower saddle was found for this part, in which Mo6–O5 breaks. So B3LYP-D4 held that bond at a series of lengths, and relaxed each structure from its neighbour, starting from an arrangement that the learned potential had searched for. This is that scan's highest point.", "scan's_lengths_ang": [2.36, 2.51, 2.67, 2.83, 2.99, 3.15, 3.31, 3.47], "scan's_B3LYP-D4_energies_above_a_minimum_with_the_bond_whole_kJ_per_mol": [14.3, 12.9, 14.3, 15.5, 16.6, 17.4, 17.7, 17.9], "free_energy_at_25_C_kJ_per_mol": {"ωB97M-V": 10.6, "PBE0-D3(BJ)": 38.4, "r²SCAN-D4": 20.5, "LC-ωPBE-D3(BJ)": 16.6, "ωB97M-V in C-PCM": -5.1}, "energy_without_thermal_terms_by_ωB97M-V_kJ_per_mol": -74.5, "centre": "Mo6", "centre's_charge": 1.98, "centre's_neighbours": [{"atoms": "Mo6–O5", "group": "OH(Mo), which leaves", "length_ang": 3.469, "bond_order": 0, "charge": -0.74, "hydrogen_bonds_accepted": 0}, {"atoms": "Mo6–O7", "group": "O", "length_ang": 1.685, "bond_order": 1.81, "charge": -0.56, "hydrogen_bonds_accepted": 0, "angle_from_the_leaving_atom": 173}, {"atoms": "Mo6–O8", "group": "O", "length_ang": 1.707, "bond_order": 1.69, "charge": -0.58, "hydrogen_bonds_accepted": 1, "angle_from_the_leaving_atom": 80}, {"atoms": "Mo6–F10", "group": "F", "length_ang": 1.909, "bond_order": 0.59, "charge": -0.55, "hydrogen_bonds_accepted": 0, "angle_from_the_leaving_atom": 76}, {"atoms": "Mo6–O11", "group": "OH₂", "length_ang": 2.225, "bond_order": 0.27, "charge": -0.73, "hydrogen_bonds_accepted": 0, "angle_from_the_leaving_atom": 72}, {"atoms": "Mo6–O12", "group": "OH", "length_ang": 1.917, "bond_order": 0.74, "charge": -0.77, "hydrogen_bonds_accepted": 1, "angle_from_the_leaving_atom": 71}]}, {"point": "the products' complex", "molecules": "MoH₇O₆⁺ + MoH₅O₅F", "free_energy_at_25_C_kJ_per_mol": {"ωB97M-V": -8.7, "PBE0-D3(BJ)": 26.8, "r²SCAN-D4": 4.2, "LC-ωPBE-D3(BJ)": -0.9, "ωB97M-V in C-PCM": -40.5}, "energy_without_thermal_terms_by_ωB97M-V_kJ_per_mol": -88.0, "centre": "Mo6", "centre's_charge": 1.95, "centre's_neighbours": [{"atoms": "Mo6–O5", "group": "OH(Mo), which leaves", "length_ang": 6.156, "bond_order": 0, "charge": -0.76, "hydrogen_bonds_accepted": 0}, {"atoms": "Mo6–O7", "group": "O", "length_ang": 1.705, "bond_order": 1.7, "charge": -0.58, "hydrogen_bonds_accepted": 1}, {"atoms": "Mo6–O8", "group": "O", "length_ang": 1.695, "bond_order": 1.78, "charge": -0.57, "hydrogen_bonds_accepted": 0}, {"atoms": "Mo6–F10", "group": "F", "length_ang": 1.916, "bond_order": 0.59, "charge": -0.56, "hydrogen_bonds_accepted": 0}, {"atoms": "Mo6–O12", "group": "OH₂", "length_ang": 2.313, "bond_order": 0.2, "charge": -0.75, "hydrogen_bonds_accepted": 0}, {"atoms": "Mo6–O13", "group": "OH₂", "length_ang": 2.333, "bond_order": 0.19, "charge": -0.74, "hydrogen_bonds_accepted": 0}, {"atoms": "Mo6–O14", "group": "OH", "length_ang": 1.936, "bond_order": 0.69, "charge": -0.77, "hydrogen_bonds_accepted": 1}]}], "barrier": {"at_25_C_kJ_per_mol": {"ωB97M-V": 33.5, "PBE0-D3(BJ)": 43.4, "r²SCAN-D4": 34.4, "LC-ωPBE-D3(BJ)": 32.8, "ωB97M-V in C-PCM": 50.8}, "range_over_the_methods_kJ_per_mol": 18.0, "that_range_as_percent_of_ωB97M-V's_barrier": 54, "by_ωB97M-V_it_runs": "from intermediate 1 to held point 1", "its_parts_by_ωB97M-V_kJ_per_mol": {"energy_in_a_vacuum": -69.9, "the_continuum": 110.8, "zero_point_energy": -7.3, "thermal_enthalpy": -0.8, "minus_T_times_entropy": 0.8}, "the_same_rise_by_the_structures'_B3LYP-D4_kJ_per_mol": 42.0}, "rates": [{"celsius": 25, "barrier_by_ωB97M-V_kJ_per_mol": 33.5, "log10_of_the_rate_per_second_with_1_mol_per_L_of_etchant_with_its_parts_together": {"ωB97M-V": 6.9, "PBE0-D3(BJ)": 5.2, "r²SCAN-D4": 6.8, "LC-ωPBE-D3(BJ)": 7.0, "ωB97M-V in C-PCM": 3.9}}, {"celsius": 80, "barrier_by_ωB97M-V_kJ_per_mol": 33.9, "log10_of_the_rate_per_second_with_1_mol_per_L_of_etchant_with_its_parts_together": {"ωB97M-V": 7.8, "PBE0-D3(BJ)": 4.9, "r²SCAN-D4": 7.3, "LC-ωPBE-D3(BJ)": 8.0, "ωB97M-V in C-PCM": 5.3}}], "another_path": {"mechanism": "binding first: the metal takes a new group, beside its waters or in place of one, and the bond breaks afterwards", "points": ["the reactants' complex", "saddle 1", "intermediate 1", {"point": "saddle 3", "what": "Between the two ends of its descents, Mo6–O5 breaks.", "unstable_mode_per_cm": "31i", "that_mode_mostly_changes": ["O5–Mo6"], "free_energy_at_25_C_kJ_per_mol": {"ωB97M-V": 12.9, "PBE0-D3(BJ)": 42.9, "r²SCAN-D4": 23.6, "LC-ωPBE-D3(BJ)": 19.5, "ωB97M-V in C-PCM": -2.1}, "energy_without_thermal_terms_by_ωB97M-V_kJ_per_mol": -75.8, "centre": "Mo6", "centre's_charge": 1.97, "centre's_neighbours": [{"atoms": "Mo6–O5", "group": "O(Mo), which leaves", "length_ang": 3.16, "bond_order": 0.03, "charge": -0.56, "hydrogen_bonds_accepted": 0}, {"atoms": "Mo6–O7", "group": "O", "length_ang": 1.705, "bond_order": 1.69, "charge": -0.59, "hydrogen_bonds_accepted": 1, "angle_from_the_leaving_atom": 74}, {"atoms": "Mo6–O8", "group": "O", "length_ang": 1.686, "bond_order": 1.81, "charge": -0.55, "hydrogen_bonds_accepted": 0, "angle_from_the_leaving_atom": 171}, {"atoms": "Mo6–O9", "group": "OH", "length_ang": 1.928, "bond_order": 0.72, "charge": -0.78, "hydrogen_bonds_accepted": 1, "angle_from_the_leaving_atom": 86}, {"atoms": "Mo6–F10", "group": "F", "length_ang": 1.916, "bond_order": 0.58, "charge": -0.56, "hydrogen_bonds_accepted": 0, "angle_from_the_leaving_atom": 71}, {"atoms": "Mo6–O14", "group": "OH₂", "length_ang": 2.193, "bond_order": 0.29, "charge": -0.72, "hydrogen_bonds_accepted": 0, "angle_from_the_leaving_atom": 70}]}, "the products' complex"], "barrier_at_25_C_kJ_per_mol": {"ωB97M-V": 35.9, "PBE0-D3(BJ)": 43.4, "r²SCAN-D4": 37.5, "LC-ωPBE-D3(BJ)": 35.6, "ωB97M-V in C-PCM": 42.3}}, "net_reaction": {"about": "That bond's reaction with the neutral reagent, between separate molecules in the continuum with no explicit water, each at 1 mol/L but for water, which is pure. Against eight measured equilibria, ωB97M-V's net reactions are 28 kJ/mol (109%) too favourable for the four in which HF replaces a borate's OH, and 6 (47%) off on average for the rest. Against the NBS tables (Wagman et al., J. Phys. Chem. Ref. Data 11, Suppl. 2, 1982), ωB97M-V in SMD hydrates a lone HF 14 kJ/mol (43%) too weakly, and a water 4 kJ/mol (16%) too strongly, which by itself makes the side with HF too high.", "smiles": "F + [O]=[Mo](=[O])([OH])[O][Mo](=[O])(=[O])[OH] >> [O]=[Mo](=[O])([OH])[F] + [O]=[Mo](=[O])([OH])[OH]", "free_energy_at_25_C_kJ_per_mol": {"ωB97M-V": -15.1, "PBE0-D3(BJ)": -8.4, "r²SCAN-D4": -15.9, "LC-ωPBE-D3(BJ)": -12.6, "CCSD(T)": 0.5, "ωB97M-V in C-PCM": -13.3}, "energy_without_thermal_terms_by_ωB97M-V_kJ_per_mol": -7.0}, "starts_in_the_search": 9968, "doubts": ["Some of these results are doubtful; see the notes after them."], "series": ["MO₂(OH)–OMO₂OH, in which what changes is the element M", "MoO₂(OH)–OMoO₂OH with each etchant"], "structures_ang": {"the separate cluster": ["O 0.013 0.832 -2.370", "Mo 0.244 -0.690 -1.662", "O 1.974 -1.318 -1.981", "O -0.847 -1.778 -2.377", "O -0.124 -0.597 0.179", "Mo -0.273 0.577 1.640", "O 0.750 1.913 1.423", "O 0.221 -0.248 3.037", "O -2.016 1.222 1.820", "H 2.702 -0.685 -2.125", "H -2.645 0.774 2.417"], "the reactants' complex": ["O 2.401 -1.888 -0.724", "Mo 1.834 -0.962 0.582", "O 3.217 -0.292 1.296", "O -0.365 -1.752 -0.211", "O 1.216 0.605 -0.380", "Mo 0.285 1.932 -1.232", "O 0.851 3.361 -0.501", "O -1.185 1.780 0.607", "O 0.934 1.938 -2.799", "F 0.661 -4.688 1.219", "O 0.330 -0.038 2.034", "O -1.226 0.318 -1.687", "O -1.446 3.065 -1.982", "O 1.527 -2.461 1.809", "H -0.992 -1.901 0.517", "H -0.982 -0.531 -1.230", "H -2.032 3.457 -1.311", "H -1.341 0.114 -2.630", "H -0.215 -0.642 2.564", "H -0.284 0.618 1.627", "H -1.328 2.617 1.082", "H -0.293 -2.607 -0.669", "H -2.070 1.421 0.419", "H -2.025 2.615 -2.622", "H 1.528 -2.288 2.766", "H 1.001 -3.790 1.454"], "saddle 1": ["O 0.933 -2.573 1.358", "Mo 0.002 -1.167 1.250", "O -0.699 -1.008 2.784", "O -1.504 0.544 0.630", "O 1.297 0.205 1.275", "Mo 3.049 0.728 0.890", "O 3.735 -0.016 -0.685", "O 4.057 0.198 2.149", "O 3.107 2.425 0.851", "F 1.431 1.352 -1.665", "O 0.270 -0.953 -0.980", "O -3.155 -0.795 -1.036", "O -0.106 2.654 -0.419", "O -1.625 -2.344 0.460", "H -2.164 0.261 -0.054", "H 0.359 3.126 0.292", "H 3.487 0.425 -1.520", "H -4.117 -0.769 -0.906", "H 0.716 -0.128 -1.296", "H -0.498 -1.088 -1.558", "H -3.017 -0.806 -1.997", "H -2.028 0.840 1.393", "H 0.761 1.985 -1.118", "H -0.653 1.958 0.028", "H -1.357 -3.170 0.021", "H -2.281 -1.883 -0.145"], "intermediate 1": ["O -2.370 1.484 1.533", "Mo -1.044 0.441 1.372", "O -0.987 -0.420 2.839", "O -0.274 1.430 -0.464", "O -1.647 -0.814 0.150", "Mo -1.771 -2.050 -1.304", "O -2.674 -1.128 -2.411", "O -2.883 -3.149 -0.651", "O 1.086 -0.615 1.001", "F -0.920 -3.227 -2.561", "O 0.044 -2.840 -0.170", "O 0.321 1.884 2.233", "O 1.523 3.294 0.356", "O 0.086 -0.668 -2.118", "H -0.041 0.773 -1.168", "H 1.600 -0.754 1.814", "H 0.964 -1.065 -1.985", "H 0.954 1.512 2.870", "H 0.683 -3.355 -0.689", "H 0.444 2.102 -0.400", "H 1.683 -0.159 0.382", "H 0.837 2.490 1.623", "H 2.485 3.209 0.260", "H 0.021 -0.489 -3.071", "H 0.553 -2.127 0.289", "H 1.328 4.241 0.267"], "saddle 2": ["O -0.417 3.742 -0.112", "Mo -0.349 2.284 0.753", "O -1.454 2.338 2.050", "O 1.378 1.999 1.458", "O -0.824 0.882 -0.368", "Mo -1.827 -1.170 -0.054", "O -1.931 -1.290 -1.734", "O -2.411 -2.658 0.492", "O -1.341 -0.659 2.137", "F -3.297 -0.054 0.358", "O 0.184 -1.711 -0.043", "O 1.389 -1.362 -2.357", "O 1.360 -0.727 2.068", "O 0.019 0.941 -2.642", "H 2.146 2.426 1.036", "H -0.380 -0.683 2.368", "H 0.600 0.135 -2.677", "H 1.189 -2.073 -2.990", "H 0.678 -1.580 -0.912", "H 0.604 1.708 -2.764", "H -1.663 0.211 2.437", "H 2.359 -1.320 -2.312", "H 1.611 0.214 1.944", "H -0.439 0.943 -1.450", "H 0.765 -1.386 0.714", "H 2.053 -1.149 2.599"], "intermediate 2": ["O -2.155 -2.524 0.843", "Mo -1.403 -1.670 -0.413", "O -0.286 -2.749 -1.094", "O -2.700 -1.620 -1.787", "O 0.125 -0.851 0.827", "Mo 0.455 0.662 2.147", "O 1.272 -0.227 3.328", "O -1.170 0.676 2.646", "O -2.567 0.155 0.312", "F 1.013 2.403 2.660", "O -0.044 1.918 0.309", "O 2.395 0.724 0.949", "O -0.451 0.075 -1.646", "O 2.215 -0.085 -1.636", "H -3.610 -1.359 -1.559", "H -2.544 0.946 -0.250", "H 2.572 -0.982 -1.747", "H 3.140 0.248 1.351", "H 0.614 2.581 0.046", "H 2.689 0.461 -2.284", "H -2.324 0.456 1.213", "H 2.379 0.465 -0.011", "H 0.531 -0.034 -1.784", "H 0.960 -1.294 0.594", "H -0.254 1.389 -0.500", "H -0.853 0.236 -2.515"], "held point 1": ["O 0.133 -2.414 -2.138", "Mo -0.556 -0.878 -1.920", "O -0.710 -0.223 -3.482", "O -2.539 -1.849 -2.092", "O 0.812 0.132 -1.174", "Mo 0.207 1.983 1.697", "O 0.089 2.811 3.160", "O -1.327 2.072 0.954", "O -1.081 -1.367 0.223", "F 1.081 3.212 0.526", "O 2.338 1.345 1.747", "O 0.061 0.118 2.119", "O -2.075 0.722 -1.301", "O 2.643 -0.950 0.443", "H -3.290 -1.298 -1.809", "H -2.020 -1.431 0.459", "H 2.369 -1.747 0.926", "H 0.735 -0.310 2.674", "H 2.547 0.475 1.301", "H 3.495 -1.169 0.030", "H -0.646 -0.825 0.938", "H -2.640 -2.710 -1.651", "H -1.850 1.215 -0.475", "H 1.479 -0.304 -0.571", "H 2.972 1.997 1.402", "H -2.229 1.394 -1.985"], "the products' complex": ["O -1.986 3.204 0.217", "Mo -1.711 1.632 -0.346", "O -1.597 0.654 1.044", "O -1.345 2.586 -2.381", "O -3.389 1.125 -1.035", "Mo 1.845 -1.756 0.449", "O 1.217 -1.499 -1.115", "O 3.513 -1.967 0.235", "O -1.038 -0.057 -1.741", "F 1.392 -3.598 0.713", "O 0.412 1.820 -0.346", "O -0.251 -1.714 1.427", "O 2.249 -1.937 2.739", "O 1.734 0.095 1.004", "H -0.907 2.030 -3.047", "H -0.237 -0.581 -1.507", "H 2.088 0.349 1.872", "H -0.841 -2.449 1.194", "H 0.877 1.991 -1.182", "H -0.904 3.452 -2.403", "H 0.950 1.144 0.193", "H -0.767 -0.885 1.297", "H -1.734 -0.694 -1.967", "H 2.855 -2.650 2.999", "H -3.873 1.759 -1.594", "H 1.450 -2.054 3.280"], "saddle 3": ["O -0.114 -2.538 -1.228", "Mo -0.149 -0.884 -1.596", "O 0.062 -0.830 -3.472", "O -1.168 -0.547 0.262", "O 1.335 -0.265 -1.057", "Mo 1.511 2.063 1.073", "O 1.034 2.795 -0.391", "O 1.870 3.301 2.161", "O -0.271 1.551 1.600", "F 3.282 1.561 0.540", "O -2.372 -1.049 -2.165", "O 0.105 -1.888 2.172", "O -0.835 1.283 -1.790", "O 1.880 0.126 2.032", "H -0.950 0.339 0.672", "H -0.417 1.284 2.525", "H 2.727 -0.294 1.807", "H -0.312 -2.026 3.038", "H -2.997 -0.975 -1.424", "H 1.197 -0.601 2.100", "H -2.697 -0.445 -2.854", "H 0.507 -2.741 1.937", "H -1.738 1.516 -1.519", "H -0.838 -1.190 0.950", "H -0.424 -1.464 -4.028", "H -0.230 1.919 -1.346"]}, "notes_on_the_results": {"doubts": ["The highest point of the climb is held point 1, and no saddle, so the barrier is only a rough one."]}, "run_times": ["search by a learned potential (OrbMol-v2) plus a model of solvation (26 atoms): 720 s on 32 vCPUs (AMD EPYC).", "convergence of saddles, with the descents to their ends, by B3LYP-D4 in C-PCM water, in PySCF, 14 runs (26 atoms): 581 to 2,450 s each on 16 vCPUs (AMD EPYC, Intel Xeon).", "relaxation of the lowest candidates by B3LYP-D4 in C-PCM water, in PySCF, 11 runs (26 atoms): 161 to 753 s each on 16 vCPUs (AMD EPYC, Intel Xeon).", "search by a learned potential (OrbMol-v2) plus a model of solvation, 6 runs (11 to 26 atoms): 103 to 1,352 s each on 16 vCPUs (AMD EPYC, Intel Xeon).", "vibrations by B3LYP-D4 in C-PCM water, in PySCF, 13 runs (26 atoms): 651 to 1,041 s each on 32 vCPUs (AMD EPYC, Intel Xeon).", "def2-TZVPD single points in PySCF, in four functionals in SMD water, and in ωB97M-V also in C-PCM and a vacuum, 19 runs (26 atoms): 905 to 1,638 s each on 8 vCPUs (AMD EPYC, Intel Xeon).", "relaxed scan of a bond by B3LYP-D4 in C-PCM water, in PySCF (26 atoms): 3,258 s on 16 vCPUs (AMD EPYC).", "relaxation of the lowest candidates by B3LYP-D4 in C-PCM water, in PySCF (11 atoms): 548 s on 8 vCPUs (Intel Xeon).", "vibrations by B3LYP-D4 in C-PCM water, in PySCF (11 atoms): 165 s on 16 vCPUs (AMD EPYC).", "relaxation of the lowest candidates by B3LYP-D4 in C-PCM water, in PySCF, 8 runs (2 to 15 atoms): 12 to 165 s each on 4 vCPUs (AMD EPYC, Intel Xeon).", "vibrations by B3LYP-D4 in C-PCM water, in PySCF, 4 runs (2 to 15 atoms): 7 to 311 s each on 4 vCPUs (AMD EPYC, Intel Xeon).", "search by a learned potential (OrbMol-v2) plus a model of solvation, 3 runs (2 to 7 atoms): 11 to 157 s each on 4 vCPUs (AMD EPYC).", "def2-TZVPD single points in PySCF, in four functionals in SMD water, and in ωB97M-V also in C-PCM and a vacuum, 5 runs (2 to 15 atoms): 11 to 608 s each on 4 vCPUs (AMD EPYC, Intel Xeon)."]}